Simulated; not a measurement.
{"series": "Splitting the dimer of MgZ2, in the gas", "what_changes": "the ligand Z", "about": "These values are gathered from the members' own records, and the series may have further members that aren't given here. A pair of members is compared in the methods that have both. The methods disagree on it if two put it in opposite orders, each by more than any stated margin, and it's otherwise too close to tell if one is within that margin. Signs are counted likewise. A percentage is null where the mean size is within the margin. Agreement between methods doesn't show that they're right.", "quantities": [{"quantity": "the reaction's enthalpy at 298 K, in kJ/mol", "methods_and_checks": ["Single points, in Gaussian bases, on PBE0-D3(BJ) structures, with shared vibrational and spin–orbit terms. CCSD(T) is in a triple-zeta basis, with MP2's correction to quadruple zeta. A member may never have been made. The check that follows covers only the members that are marked as within it. On 20 measured enthalpies of splitting dimers (halides of Li, Na, K, Al, Ga, In, Sn and Fe, and Al2Me6), ωB97M-V is off by a mean of 5 kJ/mol (3.1%), and passes the marks that were set beforehand."], "members": [{"member": "MgH2 (Z = H)", "note": "The dimer is bridged by 2 H.", "ωB97M-V": 123.7, "PBE0-D3(BJ)": 133.5, "r²SCAN-D4": 137.4, "ωB97M(2)": 127.0, "CCSD(T)": 133.8}, {"member": "MgMe2 (Z = Me)", "note": "The dimer is bridged by 2 Me.", "ωB97M-V": 98.4, "PBE0-D3(BJ)": 107.7, "r²SCAN-D4": 114.4, "ωB97M(2)": 96.9, "CCSD(T)": 106.6}, {"member": "MgEt2 (Z = Et)", "note": "The dimer is bridged by 2 Et.", "ωB97M-V": 108.9, "PBE0-D3(BJ)": 118.5, "r²SCAN-D4": 124.4, "ωB97M(2)": 106.2, "CCSD(T)": 117.1}, {"member": "Mg(nPr)2 (Z = nPr, propyl)", "note": "The dimer is bridged by 2 nPr.", "ωB97M-V": 115.2, "PBE0-D3(BJ)": 124.3, "r²SCAN-D4": 128.3, "ωB97M(2)": 110.5, "CCSD(T)": 121.8}, {"member": "Mg(iPr)2 (Z = iPr, isopropyl)", "note": "The dimer is bridged by 2 iPr.", "ωB97M-V": 110.3, "PBE0-D3(BJ)": 120.7, "r²SCAN-D4": 125.3, "ωB97M(2)": 105.4, "CCSD(T)": 116.7}, {"member": "Mg(iBu)2 (Z = iBu, isobutyl)", "note": "The dimer is bridged by 2 iBu.", "ωB97M-V": 105.1, "PBE0-D3(BJ)": 113.1, "r²SCAN-D4": 115.9, "ωB97M(2)": 99.6}, {"member": "Mg(tBu)2 (Z = tBu, tert-butyl)", "note": "The dimer is bridged by 2 tBu.", "ωB97M-V": 115.9, "PBE0-D3(BJ)": 125.2, "r²SCAN-D4": 130.7, "ωB97M(2)": 107.3}, {"member": "Mg(CF3)2 (Z = CF3, trifluoromethyl)", "note": "The dimer is bridged by 2 CF3. By the learned potential, [Mg(CF3)2]2 has a rearranged form, with 2 C–F bonds broken, that is about 97 kJ/mol lower. The values are for the intact form.", "ωB97M-V": 192.4, "PBE0-D3(BJ)": 173.0, "r²SCAN-D4": 204.1, "ωB97M(2)": 191.7, "CCSD(T)": 206.6}, {"member": "Mg(vinyl)2 (Z = vinyl, vinyl)", "note": "The dimer is bridged by 2 vinyl.", "ωB97M-V": 138.9, "PBE0-D3(BJ)": 143.4, "r²SCAN-D4": 151.3, "ωB97M(2)": 137.4, "CCSD(T)": 145.4}, {"member": "MgPh2 (Z = Ph)", "note": "The dimer is bridged by 2 Ph.", "ωB97M-V": 142.7, "PBE0-D3(BJ)": 149.9, "r²SCAN-D4": 154.8, "ωB97M(2)": 143.0}, {"member": "Mg(SiH3)2 (Z = SiH3, silyl)", "note": "The dimer is bridged by 2 SiH3.", "ωB97M-V": 91.3, "PBE0-D3(BJ)": 96.9, "r²SCAN-D4": 97.5, "ωB97M(2)": 87.5, "CCSD(T)": 92.3}, {"member": "Mg(SiMe3)2 (Z = SiMe3, trimethylsilyl)", "note": "The dimer is bridged by 2 SiMe3.", "ωB97M-V": 70.0, "PBE0-D3(BJ)": 91.8, "r²SCAN-D4": 87.4, "ωB97M(2)": 63.3}, {"member": "MgF2 (Z = F)", "note": "The dimer is bridged by 2 F.", "ωB97M-V": 246.6, "PBE0-D3(BJ)": 247.3, "r²SCAN-D4": 255.0, "ωB97M(2)": 247.2, "CCSD(T)": 253.3}, {"member": "MgBr2 (Z = Br)", "note": "The dimer is bridged by 2 Br.", "ωB97M-V": 155.4, "PBE0-D3(BJ)": 161.5, "r²SCAN-D4": 160.2, "ωB97M(2)": 156.7, "CCSD(T)": 160.3}, {"member": "MgI2 (Z = I)", "note": "The dimer is bridged by 2 I.", "ωB97M-V": 137.5, "PBE0-D3(BJ)": 146.3, "r²SCAN-D4": 140.3, "ωB97M(2)": 137.6, "CCSD(T)": 141.5}, {"member": "Mg(NCO)2 (Z = NCO, isocyanato)", "note": "The dimer is bridged by 2 NCO.", "ωB97M-V": 203.4, "PBE0-D3(BJ)": 206.2, "r²SCAN-D4": 208.4, "ωB97M(2)": 207.3, "CCSD(T)": 211.3}, {"member": "Mg(NH2)2 (Z = NH2, amido)", "note": "The dimer is bridged by 2 NH2.", "ωB97M-V": 252.1, "PBE0-D3(BJ)": 259.4, "r²SCAN-D4": 260.8, "ωB97M(2)": 255.6, "CCSD(T)": 260.9}, {"member": "Mg(NHMe)2 (Z = NHMe, methylamido)", "note": "The dimer is bridged by 2 NHMe.", "ωB97M-V": 251.6, "PBE0-D3(BJ)": 259.2, "r²SCAN-D4": 258.6, "ωB97M(2)": 254.5, "CCSD(T)": 260.2}, {"member": "Mg(NHtBu)2 (Z = NHtBu, tert-butylamido)", "note": "The dimer is bridged by 2 NHtBu.", "ωB97M-V": 257.2, "PBE0-D3(BJ)": 263.4, "r²SCAN-D4": 258.3, "ωB97M(2)": 255.1}, {"member": "Mg(NMe2)2 (Z = NMe2, dimethylamido)", "note": "The dimer is bridged by 2 NMe2.", "ωB97M-V": 251.0, "PBE0-D3(BJ)": 258.5, "r²SCAN-D4": 255.4, "ωB97M(2)": 253.5, "CCSD(T)": 258.9}, {"member": "Mg(NEtMe)2 (Z = NEtMe, ethylmethylamido)", "note": "The dimer is bridged by 2 NEtMe.", "ωB97M-V": 252.6, "PBE0-D3(BJ)": 255.8, "r²SCAN-D4": 248.2, "ωB97M(2)": 253.2}, {"member": "Mg(NEt2)2 (Z = NEt2, diethylamido)", "note": "The dimer is bridged by 2 NEt2.", "ωB97M-V": 232.1, "PBE0-D3(BJ)": 232.0, "r²SCAN-D4": 224.6, "ωB97M(2)": 229.2}, {"member": "Mg(NiPr2)2 (Z = NiPr2, diisopropylamido)", "note": "The dimer is bridged by 2 NiPr2.", "ωB97M-V": 187.3, "PBE0-D3(BJ)": 185.8, "r²SCAN-D4": 169.1, "ωB97M(2)": 176.6}, {"member": "Mg(OH)2 (Z = OH, hydroxo)", "note": "The dimer is bridged by 2 OH.", "ωB97M-V": 283.7, "PBE0-D3(BJ)": 285.9, "r²SCAN-D4": 290.7, "ωB97M(2)": 287.0, "CCSD(T)": 291.8}, {"member": "Mg(OMe)2 (Z = OMe, methoxo)", "note": "The dimer is bridged by 2 OMe.", "ωB97M-V": 275.2, "PBE0-D3(BJ)": 277.5, "r²SCAN-D4": 279.6, "ωB97M(2)": 279.0, "CCSD(T)": 282.3}, {"member": "Mg(OEt)2 (Z = OEt, ethoxo)", "note": "The dimer is bridged by 2 OEt.", "ωB97M-V": 282.8, "PBE0-D3(BJ)": 286.0, "r²SCAN-D4": 287.1, "ωB97M(2)": 285.1, "CCSD(T)": 288.1}, {"member": "Mg(OiPr)2 (Z = OiPr, isopropoxo)", "note": "The dimer is bridged by 2 OiPr.", "ωB97M-V": 292.6, "PBE0-D3(BJ)": 296.4, "r²SCAN-D4": 296.5, "ωB97M(2)": 292.5}, {"member": "Mg(OtBu)2 (Z = OtBu, tert-butoxo)", "note": "The dimer is bridged by 2 OtBu.", "ωB97M-V": 299.9, "PBE0-D3(BJ)": 304.2, "r²SCAN-D4": 303.0, "ωB97M(2)": 298.9}, {"member": "Mg(OSiMe3)2 (Z = OSiMe3, trimethylsiloxo)", "note": "The dimer is bridged by 2 OSiMe3.", "ωB97M-V": 273.1, "PBE0-D3(BJ)": 284.6, "r²SCAN-D4": 279.5, "ωB97M(2)": 271.3}, {"member": "Mg(SH)2 (Z = SH, sulfanyl)", "note": "The dimer is bridged by 2 SH.", "ωB97M-V": 176.4, "PBE0-D3(BJ)": 186.8, "r²SCAN-D4": 184.6, "ωB97M(2)": 177.7, "CCSD(T)": 180.2}, {"member": "Mg(SMe)2 (Z = SMe, methanethiolato)", "note": "The dimer is bridged by 3 SMe.", "ωB97M-V": 210.2, "PBE0-D3(BJ)": 223.8, "r²SCAN-D4": 218.4, "ωB97M(2)": 209.2, "CCSD(T)": 215.4}, {"member": "Mg(acac)2 (Z = acac, acetylacetonato)", "note": "The dimer is bridged by 3 acac.", "ωB97M-V": 127.5, "PBE0-D3(BJ)": 120.0, "r²SCAN-D4": 127.2, "ωB97M(2)": 125.9}, {"member": "Mg(Me-amd)2 (Z = Me-amd, N,N'-dimethylacetamidinato)", "note": "The dimer is bridged by 2 Me-amd.", "ωB97M-V": 134.2, "PBE0-D3(BJ)": 131.3, "r²SCAN-D4": 128.5, "ωB97M(2)": 130.8}], "agreement": {"margin": 4.0, "all methods": {"on_each_member's_sign": {"agree": 33, "disagree": 0}, "on_each_pair's_order": {"agree": 483, "disagree": 8, "too_close_to_tell": 37}}, "PBE0-D3(BJ) against ωB97M-V": {"on_each_member's_sign": {"agree": 33, "disagree": 0}, "on_each_pair's_order": {"agree": 500, "disagree": 4, "too_close_to_tell": 24}, "mean_difference": 5.29, "mean_absolute_difference_as_percent_of_the_mean_size": 3.8, "mean_absolute_difference_in_changes_between_members_as_percent_of_their_mean_size": 8.5}, "r²SCAN-D4 against ωB97M-V": {"on_each_member's_sign": {"agree": 33, "disagree": 0}, "on_each_pair's_order": {"agree": 492, "disagree": 3, "too_close_to_tell": 33}, "mean_difference": 6.37, "mean_absolute_difference_as_percent_of_the_mean_size": 4.6, "mean_absolute_difference_in_changes_between_members_as_percent_of_their_mean_size": 10.0}, "ωB97M(2) against ωB97M-V": {"on_each_member's_sign": {"agree": 33, "disagree": 0}, "on_each_pair's_order": {"agree": 503, "disagree": 0, "too_close_to_tell": 25}, "mean_difference": -1.08, "mean_absolute_difference_as_percent_of_the_mean_size": 1.5, "mean_absolute_difference_in_changes_between_members_as_percent_of_their_mean_size": 4.9}, "CCSD(T) against ωB97M-V": {"on_each_member's_sign": {"agree": 20, "disagree": 0}, "on_each_pair's_order": {"agree": 184, "disagree": 0, "too_close_to_tell": 6}, "mean_difference": 6.97, "mean_absolute_difference_as_percent_of_the_mean_size": 3.8, "mean_absolute_difference_in_changes_between_members_as_percent_of_their_mean_size": 3.7}}}]}